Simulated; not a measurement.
{"formula": "NiTe4O12", "space_group": "P1", "property": "refractive index and optical absorption", "method": {"name": "r²SCAN+U by independent particles, moved to HSE06's gap, without excitons, local fields, phonons or spin–orbit coupling", "program": "dft", "known_error": "We have no test on magnets, and in our tests on 54 other crystals with direct gaps over 1.2 eV, it missed the refractive index measured below the gap by 3% on average."}, "notes": ["In a magnet one shift for all transitions is crude, and those within an ion's own shell, which colour many such crystals, are missing. If p, d or f levels of Te form a band edge, spin–orbit coupling mixes them, which can brighten a weak or forbidden transition, though not one that parity forbids, and can shrink the spread between polarisations.", "The onsets share the error of HSE06's gap. In our tests on 44 magnetic insulators of 3d metals, HSE06 missed the measured gap, mostly an edge of absorption, by 0.7 eV on average, and was usually too wide.", "Coordinates of k are in the reciprocal axes of the conventional cell.", "The remaining notes are on the crystal's structure and ground state.", "In our tests on oxides of divalent Mn or Ni, the gap in r²SCAN with a U was mostly too narrow, by up to 1.8 eV.", "r²SCAN+U can choose the wrong magnetic order, or give one to a crystal that really has none."], "caution": "The crystal's structure or ground state is in some doubt; see the notes after the results.", "structure": {"cell": {"a": 5.043, "b": 5.523, "c": 7.533, "alpha": 84.01, "beta": 89.8, "gamma": 89.4}, "sites": [["Ni", "1a", -0.0008, 0.0019, 0.0007], ["Te", "1a", 0.0099, 0.3954, 0.6948], ["Te", "1a", 0.0235, 0.4051, 0.2242], ["Te", "1a", 0.4992, 0.8822, 0.6976], ["Te", "1a", 0.5105, 0.8741, 0.2154], ["O", "1a", 0.1258, 0.3436, 0.9294], ["O", "1a", 0.1802, 0.0167, 0.2432], ["O", "1a", 0.2054, 0.6895, 0.6274], ["O", "1a", 0.3004, 0.1798, 0.6201], ["O", "1a", 0.3651, 0.5568, 0.2704], ["O", "1a", 0.3626, 0.8589, 0.942], ["O", "1a", 0.6372, 0.8965, 0.4552], ["O", "1a", 0.686, 0.1556, 0.1241], ["O", "1a", 0.7066, 0.5879, 0.767], ["O", "1a", 0.806, 0.0743, 0.7616], ["O", "1a", 0.8228, 0.7072, 0.1313], ["O", "1a", 0.8693, 0.41, 0.4631]], "relaxed_in": "r²SCAN+U (U = 2.4 eV on Ni)", "starting_structure": "a calculated one from the Alexandria database"}, "values": {"refractive_index_at_long_wavelengths": 2.32, "electronic_permittivity": 5.38, "refractive_index_at_589_nm": 2.7, "refractive_index_at_589_nm_by_polarisation": {"at 46° from b": 2.49, "at 20° from a": 2.57, "at 35° from c": 3.01}, "birefringence_at_long_wavelengths": 0.178, "birefringence_at_589_nm": 0.519, "abbe_number": null, "onset_of_direct_absorption_at_1_per_μm_eV": 1.91, "onset_above_band_gap_eV": 0.64, "onset_of_direct_absorption_at_10_per_μm_eV": 2.36, "direct_absorption_at_589_nm_per_μm": 6.4, "efficiency_of_an_ideal_solar_cell_0.5_μm_thick_by_direct_absorption_percent": 14.6}, "ground_state": {"method": "r²SCAN+U", "program": "dft", "energy_above_hull_meV_per_atom": 108, "magnetic_order": "ferromagnetic", "kind_of_order_is_decided_in_this_method": false}, "notes_on_the_results": {"notes": ["Every transition is moved up by 0.69 eV, which makes the least direct gap 1.89 eV, as in HSE06. The band gap in HSE06 is 1.27 eV, and without phonons nothing is absorbed between the two.", "The transition across r²SCAN+U's least direct gap, at the zone-boundary point k = (0, 0, 0.5), is weak: its Kane energy 2|p|²/m is 0.59 eV, as a mean over polarisations. No transition at that point up to 3.0 eV higher has a mean Kane energy of 1 eV.", "Some polarisation reaches 1 per μm at 1.89 eV, and at 2.35 eV all of them do, a spread of 0.46 eV. The first polarisation lies at 16° from c and the last at 27° from b, 86° apart.", "Up to 9 eV, the mean ε₂, smoothed, has peaks of 3.8 at 2.6 eV, 2.2 at 3.3 eV, 4.0 at 5.5 eV and 4.2 at 8.9 eV.", "Light of 589 nm lies above the direct gap, so the index there is the real part of a complex one, which we haven't tested and which can change fast with the wavelength. The mean index doesn't rise from 656 nm to 486, where it is 2.69 and 2.55, so it has no Abbe number.", "The mean indices, the absorption, its onsets and the efficiency are from n and k averaged over the three principal polarisations, whose permittivities are the eigenvalues of the complex tensor. The electronic permittivity is the mean of those eigenvalues in the static limit, and so needn't be the mean index squared. At 589 nm the three polarisations have indices of 2.51, 2.58 and 3.00, and coefficients 4πk/λ of 0.49, 0.39 and 18 per μm. The principal polarisations aren't all linear here, so their indices differ from those of linear ones, which give the birefringence. The onsets that are given for single polarisations are for linear ones, which needn't be these. Where the polarisations differ much, a real film or powder can be far from their mean, depending on its grains' size and orientation.", "Sunlight (AM1.5G) offers 36.8 mA/cm² above the band gap of 1.27 eV, of which a film 500 nm thick on a mirror, with no reflection at its front, absorbs 16.7 by direct transitions. With only the radiative loss of a perfect absorber with that gap, a film's efficiency would be 14.6%.", "The remaining notes are on the crystal's structure and ground state.", "The magnetic order is undecided, since the lowest states are too close to rank with confidence."]}, "run_times": {"this_property": ["HSE06 single point (17 atoms, 32 k-points, spin-polarised): 51 s on 16 vCPUs (AMD EPYC).", "r²SCAN+U single point with independent-particle optics, 2 runs (17 atoms, 192 k-points, spin-polarised): 4.2 min (1 k-point for the optics, 27 empty bands) and 29 min (53 empty bands) on 16 vCPUs.", "Together these used 9.1 vCPU-hours."]}}